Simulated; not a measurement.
{"formula": "Mg2Rh5B4", "space_group": "Fmmm", "property": "electric field gradients and quadrupole couplings", "method": {"name": "r²SCAN", "program": "dft", "known_error": "In our tests on 74 crystals, 83 quadrupole couplings of various elements lay typically 10% from the measured ones, and within 25% four times in five, though small ones can be far off."}, "notes": ["The gradients are for atoms at rest. Vzz is the tensor's principal value of largest size. A coupling is the size of eQVzz/h, for the isotope's tabulated quadrupole moment Q (Stone, IAEA, INDC(NDS)-0833, 2021). A site's number counts its element's sites in the structure's order."], "caution": "Some of these results are doubtful; see the notes after them.", "structure": {"cell": {"a": 5.395, "b": 9.391, "c": 11.132}, "sites": [["Mg", "8i", 0, 0, 0.3641], ["Rh", "4a", 0, 0, 0], ["Rh", "8e", 0.25, 0.25, 0], ["Rh", "8f", 0.25, 0.25, 0.25], ["B", "16m", 0, 0.1554, 0.1338]], "relaxed_in": "r²SCAN", "starting_structure": "a guess, made by putting other elements into another crystal's structure, and relaxing or resizing it with learned potentials"}, "values": {"sites": {"Mg": {"Vzz_1e21_V_per_m2": -0.76, "asymmetry": 0.34, "isotope": "25Mg", "quadrupole_coupling_size_MHz": 3.64, "highest_NQR_line_MHz": 1.07}, "Rh1": {"Vzz_1e21_V_per_m2": 8.6, "asymmetry": 0.7}, "Rh2": {"Vzz_1e21_V_per_m2": 3.75, "asymmetry": 0.91}, "Rh3": {"Vzz_1e21_V_per_m2": 6.8, "asymmetry": 0.61}, "B": {"Vzz_1e21_V_per_m2": 1.0, "asymmetry": 0.83, "Vzz_axis": "at 89° to its shortest bond (to Rh)", "isotope": "11B", "quadrupole_coupling_size_MHz": 0.984, "highest_NQR_line_MHz": 0.546}}}, "ground_state": {"method": "r²SCAN", "program": "dft", "energy_above_hull_meV_per_atom": 62, "magnetic_order": "none"}, "notes_on_the_results": {"notes": ["By Löwdin's projections, B's p orbital along the axis of Vzz holds 0.81 electrons, and the two across it 0.89 each on average. These counts move charge from anions to cations, so they compare only between sites with like neighbours, and to about 0.03 electron. In our tests an imbalance of under 0.2 electron followed the gradient poorly.", "At Mg, Rh1, Rh2 and Rh3, a coarser mesh of k-points may change the gradient by up to a quarter, or by 0.04 × 10²¹ V/m² where it is small.", "Where the asymmetry is near 1, Vzz's sign and axis say little."]}, "run_times": {"this_property": ["r²SCAN single point with electric field gradients, 2 runs (11 atoms): 8 s (9×9×9 k-mesh) and 12 s (1,372 k-points) on 16 vCPUs (AMD EPYC).", "r²SCAN single point (11 atoms, 9×9×9 k-mesh): 10 s on 16 vCPUs (AMD EPYC).", "Together these used 8.0 vCPU-minutes."]}}